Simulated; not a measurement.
{"formula": "Sr5SeS4", "space_group": "C2/m", "property": "point defect", "of": {"defect": "Cl on S's site", "site": ["S", "4i", 0.4008, 0, 0.0996]}, "method": {"name": "r²SCAN+rVV10 supercell at one k-point, searched from several starting structures in PBEsol, corrected for its size, and set against HSE06's band edges", "program": "VASP 6.6.1, with our DFT code for the band edges and the permittivity, and pydefect 0.10.1 for the correction"}, "notes": ["Charges from +1 to −1 were calculated, in a supercell of 50 atoms whose images lie 10.5 Å apart. There, at one mean-value k-point, away from Γ, VASP relaxed eleven defect structures with PBEsol, and then, with r²SCAN+rVV10, the best at each charge that the defect held. A relaxation stops, often at its first step in the second functional, once it is predicted to gain under 4 meV more in the first or 8 meV in the second, and that gain is counted. One that runs out of steps may have up to 50 meV left. The size correction (after Kumagai and Oba) uses a static permittivity of 10.3. Of two sites it is on the one that is lowest at a charge of +1, by 0.01 eV in PBEsol. Its other charges were started only there, and on another site its levels may differ.", "The remaining notes are on the crystal's structure and ground state.", "The gap in r²SCAN+rVV10 is typically 20 to 30% too narrow, by our tests."], "caution": "Some of these results are doubtful; see the notes after them.", "values": {"host_band_gap_eV": 3.29, "stable_charges": [1, 0], "further_charges_may_be_stable": true, "transition_levels": [{"charges": "+1/0", "above_valence_band_eV": 3.24, "below_conduction_band_eV": 0.05, "kind": "shallow donor"}], "formation_energy_with_fermi_level_at_valence_band_top_eV": {"+1": -3.04, "0": 0.19}, "formation_energy_with_fermi_level_in_mid_gap_eV": -1.4, "growth_for_these_energies": {"favours_the_defect": "most", "chemical_potentials_from_elements_at_0_K_eV": {"Cl": -4.38, "S": -4.98}, "in_equilibrium_with": ["elemental Sr", "solid SrS from the Materials Project", "solid SrCl₂ from the Materials Project"]}}, "structure": {"cell": {"a": 14.216, "b": 4.285, "c": 10.502, "beta": 119.5}, "sites": [["Sr", "2a", 0, 0, 0], ["Sr", "4i", 0.2019, 0, 0.8045], ["Sr", "4i", 0.3969, 0, 0.6034], ["Se", "2c", 0, 0, 0.5], ["S", "4i", 0.2007, 0, 0.2981], ["S", "4i", 0.4008, 0, 0.0996]], "relaxed_in": "r²SCAN+rVV10", "starting_structure": "a calculated one from the Alexandria database"}, "ground_state": {"method": "r²SCAN+rVV10", "program": "our DFT code", "energy_above_hull_meV_per_atom": 5, "magnetic_order": "none"}, "notes_on_the_results": {"notes": ["Aligned by the mean electrostatic potential, HSE06's valence-band top lies 0.37 eV below r²SCAN+rVV10's, and its conduction-band bottom 0.21 eV above r²SCAN+rVV10's, whose gap is 2.71 eV with the supercell's settings. Unless it is said below, a deep level stays put while those edges move, so its depth changes by that edge's shift.", "The level (+1/0) is shallow: no deeper state of its electron was found by a search that began in PBEsol, and a hydrogen-like model with a calculated band mass of 0.41 free-electron masses binds it by roughly 0.052 eV.", "At a charge of +1, it has 6 Sr at 3.09 to 3.16 Å, where S had 6 Sr at 3.00 to 3.03 Å.", "These energies put the crystal 5 meV per atom above its competing phases of other formulas, which is within the functional's error, so it is taken as level with them, which narrows the chemical potentials' range or fixes them.", "At a charge of −1 the extra electrons spread widely from each of the search's usual starting structures that settled in PBEsol, whose conduction band lies too low. So four distorted starting structures were relaxed again at a k-point where that band lies 0.68 eV higher. None gave a settled structure with those electrons localised in the gap. A DX centre isn't ruled out.", "Cl₂ is taken as no richer than at 1000 K and 1 bar, and all else is at 0 K. With the Fermi level less than 3.04 eV above the valence-band top its energy is below zero, so it would form until it had pushed the Fermi level back.", "Only the nearest neighbours are listed, so longer bonds may be left out. HSE06 often makes so wide a gap too narrow, by a few tenths of an eV or, in the widest, by over 2 eV, so levels may lie further from one edge or both than is given, and one just inside the true gap may be missed. The edges' error also passes into the formation energies of charged states, and of those with a shallow or localised carrier."], "on_the_method": {"known_error": "Twenty donors' levels were 0.15 eV from measured ones on average, but the seven deeper than 0.1 eV were 0.4 off and the worst 1.4; formation energies were 0.5 eV off for Schottky and Frenkel pairs, nearly all in halides, and a like calculation of neutral oxygen vacancies was 0.8 eV off."}}, "run_times": {"this_property": ["Our DFT code, r²SCAN single point, 2 runs (10 atoms): 6 s (36 k-points) and 16 s (144 k-points) on 4 vCPUs (AMD EPYC).", "Our DFT code, r²SCAN single point with band energies (10 atoms, 36 k-points, bands at 86 k-points): 8 s on 16 vCPUs (AMD EPYC).", "Our DFT code, r²SCAN single point with band energies (10 atoms, 36 k-points, bands at 33 k-points): 13 s on 4 vCPUs (AMD EPYC).", "Our DFT code, HSE06 single point with band energies (10 atoms, 36 k-points, bands at 1 k-point): 43 s on 16 vCPUs (Intel Xeon).", "Our DFT code, r²SCAN single point with band energies (10 atoms, 81 k-points, bands at 4 k-points): 12 s on 4 vCPUs (Intel Xeon).", "Our DFT code, r²SCAN DFPT Γ-point phonons, permittivity and Born charges with their ground state (10 atoms, 36 k-points, further k-points of its own for the field's response): 22 s on 16 vCPUs (Intel Xeon).", "pydefect, finite-size charge corrections, 10 runs: 2 to 3 s each on 4 vCPUs (AMD EPYC), summing to 25 s.", "Its runs, timed or not, include those on the perfect crystal, and any on an element, but not those behind its hull of competing phases."]}}